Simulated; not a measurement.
{"formula": "TbPtGa", "space_group": "Pnma", "property": "electric field gradients and quadrupole couplings", "method": {"name": "r²SCAN", "program": "our DFT code", "known_error": "These runs use's own PAW data, which differ from the ground state's."}, "notes": ["The gradients are for atoms at rest. Vzz is the tensor's principal value of largest size. A coupling is the size of eQVzz/h, for the isotope's tabulated quadrupole moment Q (Stone, IAEA, INDC(NDS)-0833, 2021).", "Spin–orbit coupling is left out, which can move the gradients at and beside Pt. In our tests it moved some heavy elements' by next to nothing, and Bi's in Bi₂Se₃ by over half.", "We haven't compared a gradient at Pt with measurement, so the known error doesn't cover it.", "In our tests on five metals of lanthanides with 4f in the core, each relaxed in both codes, our DFT code's and VASP's gradients at atoms other than the lanthanide and Pt differed by up to a quarter, and small ones and their asymmetries by more.", "Any hyperfine field from the 4f moments of Tb is left out.", "The remaining notes are on the crystal's structure and ground state.", "Tb is calculated as trivalent, with its 4f electrons held in the core, so their moment and levels are left out. Its PAW file is pslibrary's, regenerated with an added f projector that was set by agreement with VASP.", "The ground state's values with spin–orbit coupling are our DFT code's without it, plus the changes that VASP finds in r²SCAN, since our DFT code can't add it with our PAW files that hold 4f electrons in the core."], "caution": "Some of these results are doubtful; see the notes after them.", "structure": {"cell": {"a": 6.937, "b": 4.421, "c": 7.621}, "sites": [["Tb", "4c", 0.0147, 0.25, 0.1996], ["Pt", "4c", 0.2797, 0.25, 0.9043], ["Ga", "4c", 0.1742, 0.25, 0.5771]], "relaxed_in": "r²SCAN", "starting_structure": "a measured one from the Crystallography Open Database"}, "values": {"sites": {"Tb": {"Vzz_1e21_V_per_m2": null}, "Pt": {"Vzz_1e21_V_per_m2": 28.8, "asymmetry": 0.31, "Vzz_axis": "at 86° to its shortest bond (to Ga)"}, "Ga": {"Vzz_1e21_V_per_m2": 7.83, "asymmetry": 0.14, "isotope": "69Ga", "quadrupole_coupling_size_MHz": 32.4, "highest_NQR_line_MHz": 16.2}}}, "ground_state": {"method": "r²SCAN", "program": "our DFT code", "energy_above_hull_meV_per_atom": 0, "magnetic_order_without_4f_moments": "none"}, "notes_on_the_results": {"notes": ["In 10²¹ V/m², Vzz comes out as +5.33 (asymmetry 0.24) at Tb. That isn't given as a value, since the 4f electrons are frozen as a round shell, which leaves out their own gradient.", "By Löwdin's projections in our DFT code, Pt's d orbitals hold 8.96 electrons, and dxy + dx²−y² − (dxz + dyz)/2 − dz² is −0.03, with z along the axis of Vzz. These counts move charge from anions to cations, so they compare only between sites with like neighbours, and to about 0.03 electron. A positive imbalance makes Vzz more positive, but uneven p orbitals, which aren't counted, often outweigh it.", "The gradient at Pt is what is left of large parts that cancel.", "At Ga, a coarser mesh of k-points may change the gradient by up to a quarter, or by 0.04 × 10²¹ V/m² where it is small.", "The remaining notes are on the crystal's structure and ground state.", "Learned potentials relaxed some other structures of this formula and put them higher, and DFT didn't calculate them, so one may still be lower."]}, "run_times": {"this_property": ["Our DFT code, r²SCAN single point with electric field gradients (12 atoms, 840 k-points): 2.8 min on 4 vCPUs (Intel Xeon).", "Our DFT code, r²SCAN single point with electric field gradients on a coarser k-mesh as a check (12 atoms, 400 k-points): 80 s on 4 vCPUs (Intel Xeon).", "Our DFT code, r²SCAN single point (12 atoms, 400 k-points): 17 s on 16 vCPUs (AMD EPYC).", "Together these used 21 vCPU-minutes."]}}